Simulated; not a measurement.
{"formula": "PrFeGe3", "space_group": "I4mm", "property": "vacancy", "of": {"defect": "Ge vacancy", "site": ["Ge", "2a", 0, 0, 0.5616], "charge": 0}, "method": {"name": "r²SCAN supercell, relaxed in a fixed cell", "program": "our DFT code", "known_error": "In 25 pure metals the vacancy's energy was 0.3 eV from the measured one on average and up to 1.1 eV off; no alloy or metallic compound was checked, and of magnetic compounds only two oxides, whose O vacancies were 0.3 and 0.9 eV too high."}, "notes": ["Those differ slightly, which adds to the error of any difference between the runs, and can by itself fail a check.", "It is in a ferromagnetic supercell of 50 atoms that repeats every 9.8 Å.", "The 4f electrons of Pr are held in the core, so their moments are left out, and their number can't change beside a vacancy.", "An element's sites are numbered in the order in which the structure lists them.", "The remaining notes are on the crystal's structure and ground state.", "Pr is calculated as trivalent, with its 4f electrons held in the core, so their moment and levels are left out. Its PAW file is pslibrary's, regenerated with an added f projector that was set by agreement with VASP.", "r²SCAN puts the magnetic metals Cr, Fe and Co too low in energy beside many of their compounds, so one that has been made can seem unstable, most of all where that element is among its competing phases.", "r²SCAN can give a metal moments that are too large, or that the real one lacks, and can choose the wrong order."], "caution": "Some of these results are doubtful; see the notes after them.", "structure": {"cell": {"a": 4.368, "c": 9.894}, "sites": [["Pr", "2a", 0, 0, 0], ["Fe", "2a", 0, 0, 0.3301], ["Ge", "2a", 0, 0, 0.5616], ["Ge", "4b", 0, 0.5, 0.2413]], "relaxed_in": "r²SCAN", "starting_structure": "a calculated one from the Materials Project"}, "values": {"formation_energy_with_its_atom_put_in_its_element_eV": 1.4, "the_same_with_no_atom_moved_eV": 1.46, "element_as": "Ge (space group Fd-3m)", "change_of_net_moment_without_4f_moments_muB": 1.5}, "ground_state": {"method": "r²SCAN", "program": "our DFT code", "energy_above_hull_meV_per_atom": 56, "magnetic_order_without_4f_moments": "ferromagnetic"}, "notes_on_the_results": {"notes": ["Of the sites that DFT relaxed, the cheapest is Ge1.", "Relaxing moves the nearest atom, Fe, by 0.03 Å outwards.", "A learned potential (PET-OMat) gave DFT its first guesses, and found no other low minimum by pushing the atoms around this vacancy. Also relaxed: Ge2, 0.23 eV higher (its largest move is Ge's 0.13 Å). That comparison is only on the relaxation's coarser k-points.", "The crystal lies above a mixture that has elemental Ge, so Ge's chemical potential in it may be above the element's, which would raise the energy by as much.", "The remaining notes are on the crystal's structure and ground state.", "Learned potentials relaxed some other structures of this formula and put them higher, and DFT didn't calculate them, so one may still be lower."]}, "run_times": {"this_property": ["The learned potential PET-OMat, relaxations of a supercell with a vacancy (49 atoms, 2 defect positions): 17 s on 16 vCPUs (Intel Xeon).", "Our DFT code, r²SCAN relaxation in a fixed cell, 2 runs (49 atoms, 18 k-points, spin-polarised): 7 s (5 steps) and 8 s (4 steps) on one H100 GPU.", "Our DFT code, r²SCAN relaxation in a fixed cell (50 atoms, 18 k-points, spin-polarised, 4 steps): 2.1 min on 16 vCPUs (AMD EPYC).", "Our DFT code, r²SCAN single point (5 atoms, 1,500 k-points, spin-polarised): 14 min on 4 vCPUs (Intel Xeon Platinum 8259CL).", "Our DFT code, r²SCAN single point, 3 runs (spin-polarised): from 18 s (5 atoms, 180 k-points) to 5.2 min (49 atoms, 18 k-points) on 4 vCPUs, summing to 9.2 min.", "Our DFT code, r²SCAN single point (49 atoms, 150 k-points, spin-polarised): 6.9 min on 32 vCPUs (AMD EPYC).", "Together these used 5.8 vCPU-hours and 15 s of an H100.", "Its runs, timed or not, include those on the perfect crystal, but not any shared ones behind its element's energy."]}}